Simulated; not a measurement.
{"reaction": "WO2(OiPr)2 → WO2(OH)(OiPr) + propene", "what": "Loss of an alkene from OiPr in diisopropoxodioxotungsten, in the gas", "ligands": {"OiPr": "isopropoxo", "OH": "hydroxo"}, "about": "Each species is calculated as one uncharged molecule in vacuum, in its lowest form found, whatever its form in a real solid, liquid or vapour. Molecules are chosen to fill series, and some have never been made.", "series": ["Loss of an alkene from OiPr in MO2(OiPr)2, in the gas"], "method": {"program": "The DFT code, in Gaussian basis sets, with all electrons and scalar relativity (X2C).", "structures": "Shapes, conformers and spins were searched with the learned potential OrbMol-v2. The lowest few of each spin were then relaxed in PBE0-D3(BJ), which also gave the harmonic vibrations. That used x2c-TZVPPall on C and H, and the energies' basis on other atoms.", "energies": "Single points on those structures, each with a search for lower electronic states, in x2c-TZVPPall (quadruple zeta from K on) with added diffuse functions, and with no counterpoise correction. Open shells are unrestricted, and so is a singlet where that lowers it. Each species has the spin that is lowest in ωB97M-V, which is the main method. ωB97M(2) is a double hybrid.", "CCSD(T)": "On restricted Hartree–Fock orbitals, in x2c-TZVPPall, plus MP2's change on going to x2c-QZVPPall with added diffuse functions. Hf to Hg instead have cc-pwCVTZ-PP and cc-pwCVQZ-PP, with core potentials. The valence is correlated, with any shells just under it, and the rest is frozen. It isn't extrapolated to a complete basis.", "thermal_terms": "An ideal gas at 1 bar, of rigid rotors with PBE0-D3(BJ)'s unscaled harmonic vibrations. The entropy of modes under about 100 cm⁻¹ is damped by Grimme's formula. Only one conformer counts, so entropies and free energies of floppy molecules are rough. All the methods share these terms, and the spin–orbit shift.", "charges_and_bond_orders": "Intrinsic charges and spin populations come from the DFT code's own form of intrinsic atomic orbitals, and bond orders are Wiberg–Mayer indices in similar orbitals.", "spin_orbit_coupling": "Its shift is that of self-consistent two-component PBE0, in a triple-zeta basis with spin–orbit core potentials on heavy atoms. A light degenerate radical has its first-order lowering instead, and a free F, Cl or Br atom has its hydride's shift plus that lowering (an atom's from the DFT code's built-in PBE atom)."}, "check_against_measurements": "This kind of step is unchecked, as the check had no such case. On 16 measured enthalpies of reductive elimination (of H2, CH4, SiH4 or a halogen, mostly from groups 13 and 14), ωB97M-V is off by a mean of 11 kJ/mol (3.7%), and passes the marks that were set beforehand.", "check_of_the_search": "Of 139 random reactions that were searched again, with 2.5 times the effort and other random starts, 0 of 263 species and 2 of 32 saddles came out over 4 kJ/mol lower. The largest fall in a barrier was 41 kJ/mol (13%). The reaction enthalpies moved by a mean of 0.1 kJ/mol (0.04%). That leaves out 1 whose repeat hadn't ended.", "products_less_reactants": {"enthalpy_at_298_K_kJ_per_mol": {"ωB97M-V": 73.9, "PBE0-D3(BJ)": 83.6, "r²SCAN-D4": 79.3, "ωB97M(2)": 79.5, "CCSD(T)": 74.8}, "agreement": "The 5 values agree on its sign. They span 10 kJ/mol, or 13% of ωB97M-V's.", "its_parts_kJ_per_mol": {"ωB97M-V electronic energy": 85.8, "spin–orbit shift": 0.0, "PBE0-D3(BJ) zero-point energy": -14.1, "heating to 298 K": 2.2}, "PBE0-D3(BJ)_entropy_at_298_K_J_per_mol_K": 186, "ωB97M-V_Gibbs_energy_at_1_bar_kJ_per_mol": {"298 K": 18, "500 K": -22, "700 K": -63}, "D3(BJ)_dispersion's_part_of_PBE0's_value_kJ_per_mol": 13.6}, "barrier": {"path": "One step, in the reactant's spin, in which a hydrogen moves from the alkyl group's second carbon to the ligand's donor atom, whose bond to that group breaks. No other mechanism was searched, and one may be faster.", "search": "It's the lowest found in 40 tries with the learned potential OrbMol-v2, refined in PBE0-D3(BJ). Only the potential's own saddle, which lies close by, was followed downhill to both sides.", "check_against_measurements": "This kind of step is unchecked, as the check had no such case. A check on 9 measured activation energies (of β-hydride elimination from alkyls of B, Al and Ga, and of the decay of SiH4, Si2H6 and GeH4) missed its marks, as only 5 gave a saddle in PBE0. With ωB97M-V added for such saddles, 9 of the same cases give one, and ωB97M-V is off by a mean of 10 kJ/mol (6.3%), and most on Si2H6, whose saddle lies under its products. Its changes between like molecules are 83% off, and too few are clear for a verdict.", "from_the_separate_reactants_to_the_saddle_without_tunnelling": {"enthalpy_at_298_K_kJ_per_mol": {"ωB97M-V": 209.2, "PBE0-D3(BJ)": 208.4, "r²SCAN-D4": 195.2, "ωB97M(2)": 211.8, "CCSD(T)": 217.1}, "agreement": "The 5 values agree on its sign. They span 22 kJ/mol, or 10% of ωB97M-V's.", "its_parts_kJ_per_mol": {"ωB97M-V electronic energy": 227.0, "spin–orbit shift": -0.2, "PBE0-D3(BJ) zero-point energy": -18.5, "heating to 298 K": 0.9}, "PBE0-D3(BJ)_entropy_at_298_K_J_per_mol_K": 13, "ωB97M-V_Gibbs_energy_at_1_bar_kJ_per_mol": {"298 K": 205, "500 K": 203, "700 K": 200}, "D3(BJ)_dispersion's_part_of_PBE0's_value_kJ_per_mol": -0.7}, "saddle_in_PBE0-D3(BJ)": {"imaginary_wavenumber_cm⁻¹": 833, "breaking": [{"bond": "C–H", "length_Å": 1.188, "order": 0.59}, {"bond": "O–C", "length_Å": 2.396, "order": 0.12}], "forming": [{"bond": "O–H", "length_Å": 1.644, "order": 0.13}], "moving_hydrogen's_intrinsic_charge_e": 0.33, "centre's_intrinsic_charge_e": 1.89, "atoms_Å": "W 0.000 0.000 0.000; O 0.464 1.649 -0.146; O -1.726 -0.097 -0.158; C 1.031 -0.044 -3.446; C 1.733 -0.857 -2.379; C 3.018 -0.210 -1.908; O 0.856 -1.067 -1.279; H 0.808 0.958 -3.070; H 0.096 -0.523 -3.741; H 1.665 0.054 -4.330; H 1.951 -1.857 -2.769; H 2.812 0.784 -1.502; H 3.718 -0.104 -2.739; H 3.491 -0.814 -1.133; C -1.444 -1.263 3.562; C -1.683 -0.075 2.855; C -1.331 1.255 3.339; O 0.347 -0.538 1.668; H -2.021 -2.137 3.283; H -0.473 -1.290 2.878; H -1.135 -1.187 4.600; H -2.166 -0.139 1.875; H -0.983 1.901 2.535; H -2.281 1.680 3.701; H -0.628 1.234 4.169"}}, "rates": {"method": "Transition-state theory for this one path, with no tunnelling or recrossing. It's capped where the step or its reverse would outrun the collisions of hard spheres 5 Å across. It's the forward rate alone, in the high-pressure limit, so a small molecule at a reactor's pressure can be far slower, and a surface far faster. The rates aren't checked against measurements, and an error of 10 kJ/mol changes one 8-fold at 300 °C. The methods share their entropies, whose error can be tenfold too, and isn't in the spread.", "200 °C": {"log10_of_the_rate_per_s": {"ωB97M-V": -9.4, "PBE0-D3(BJ)": -9.3, "r²SCAN-D4": -7.9, "ωB97M(2)": -9.7, "CCSD(T)": -10.3}, "spread_across_methods_in_powers_of_ten": 2.4, "in_ωB97M-V": {"set_by": "the saddle", "ΔH_kJ_per_mol": 210, "log10_of_the_prefactor_of_exp(−ΔH/RT)_per_s": 13.7}}, "300 °C": {"log10_of_the_rate_per_s": {"ωB97M-V": -5.3, "PBE0-D3(BJ)": -5.2, "r²SCAN-D4": -4.0, "ωB97M(2)": -5.5, "CCSD(T)": -6.0}, "spread_across_methods_in_powers_of_ten": 2.0, "in_ωB97M-V": {"set_by": "the saddle", "ΔH_kJ_per_mol": 210, "log10_of_the_prefactor_of_exp(−ΔH/RT)_per_s": 13.8}}, "400 °C": {"log10_of_the_rate_per_s": {"ωB97M-V": -2.4, "PBE0-D3(BJ)": -2.3, "r²SCAN-D4": -1.3, "ωB97M(2)": -2.6, "CCSD(T)": -3.0}, "spread_across_methods_in_powers_of_ten": 1.7, "in_ωB97M-V": {"set_by": "the saddle", "ΔH_kJ_per_mol": 210, "log10_of_the_prefactor_of_exp(−ΔH/RT)_per_s": 13.9}}}, "species": [{"species": "WO2(OiPr)2", "name": "diisopropoxodioxotungsten", "formula": "C6H14O4W", "spin": "singlet", "starts_relaxed": {"by the learned potential": 44, "by DFT, until clearly higher": 3}, "in_PBE0-D3(BJ)": {"bonds_to_the_centre": [{"ligand": "O", "count": 2, "distances_Å": {"W–O": 1.706}, "bond_order": 1.73, "relaxed_force_constant_N_per_m": 871, "ligand's_intrinsic_charge_e": -0.65}, {"ligand": "OiPr", "count": 2, "distances_Å": {"W–O": 1.854}, "bond_order": 0.92, "relaxed_force_constant_N_per_m": 453, "ligand's_intrinsic_charge_e": -0.31}], "angles_degrees": {"O–W–O": [108, 109, 110]}, "centre's_charge_e": {"intrinsic": 1.92, "Bader": 2.94}, "dipole_moment_D": 3.15, "highest_filled_level_eV": -8.36, "orbital_gap_eV": 7.33, "zero_point_energy_kJ_per_mol": 533.9, "entropy_at_298_K_J_per_mol_K": 513, "strongest_harmonic_infrared_bands_[cm⁻¹,km/mol]": [[581, 103], [991, 155], [1000, 100], [1012, 504], [1143, 511]], "atoms_Å": "W 0.000 0.000 0.000; O 1.126 0.060 1.281; O -0.110 1.565 -0.672; C 0.157 -0.606 -3.582; C 1.160 -1.154 -2.592; C 2.442 -0.351 -2.545; O 0.576 -1.203 -1.288; H -0.099 0.426 -3.330; H -0.754 -1.205 -3.582; H 0.577 -0.619 -4.589; H 1.389 -2.196 -2.835; H 2.225 0.693 -2.302; H 2.940 -0.379 -3.516; H 3.122 -0.752 -1.794; C -1.712 -1.625 2.784; C -2.340 -0.572 1.899; C -2.338 0.804 2.528; O -1.657 -0.528 0.643; H -2.260 -1.701 3.725; H -1.729 -2.601 2.297; H -0.676 -1.362 3.010; H -3.365 -0.860 1.649; H -2.755 1.543 1.844; H -2.934 0.801 3.442; H -1.319 1.101 2.787"}}, {"species": "WO2(OH)(OiPr)", "name": "hydroxo(isopropoxo)dioxotungsten", "formula": "C3H8O4W", "spin": "singlet", "starts_relaxed": {"by the learned potential": 32, "by DFT, until clearly higher": 3}, "in_PBE0-D3(BJ)": {"bonds_to_the_centre": [{"ligand": "O", "count": 2, "distances_Å": {"W–O": 1.703}, "bond_order": 1.75, "relaxed_force_constant_N_per_m": 884, "ligand's_intrinsic_charge_e": -0.64}, {"ligand": "OH", "count": 1, "distances_Å": {"W–O": 1.881}, "bond_order": 0.88, "relaxed_force_constant_N_per_m": 430, "ligand's_intrinsic_charge_e": -0.37}, {"ligand": "OiPr", "count": 1, "distances_Å": {"W–O": 1.849}, "bond_order": 0.93, "relaxed_force_constant_N_per_m": 463, "ligand's_intrinsic_charge_e": -0.3}], "angles_degrees": {"O–W–O": [109, 110]}, "centre's_charge_e": {"intrinsic": 1.94, "Bader": 2.94}, "dipole_moment_D": 3.6, "highest_filled_level_eV": -8.65, "orbital_gap_eV": 7.44, "zero_point_energy_kJ_per_mol": 310.5, "entropy_at_298_K_J_per_mol_K": 435, "strongest_harmonic_infrared_bands_[cm⁻¹,km/mol]": [[643, 206], [998, 143], [1011, 333], [1154, 226], [3919, 228]], "atoms_Å": "W 0.000 0.000 0.000; O -0.302 1.575 -0.573; O -0.415 -1.116 -1.216; O -1.042 -0.297 1.538; H -1.603 -1.065 1.654; C 2.785 1.833 1.274; C 2.978 0.623 0.388; C 3.326 0.984 -1.039; O 1.796 -0.186 0.398; H 1.998 2.476 0.873; H 2.516 1.533 2.288; H 3.707 2.414 1.323; H 3.756 -0.022 0.805; H 3.427 0.088 -1.651; H 4.269 1.532 -1.068; H 2.548 1.619 -1.469"}}, {"species": "propene", "name": "propene", "formula": "C3H6", "smiles": "C=CC", "spin": "singlet"}], "run_times": ["search over shapes, conformers and spins, with the learned potential OrbMol-v2, 3 runs (9 to 25 atoms): 18 to 285 s each on 4 vCPUs (AMD EPYC).", "PBE0-D3(BJ) relaxations and vibrations, in the DFT code (25 atoms): 589 s on 16 vCPUs (AMD EPYC).", "single points in four functionals, with PBE0's charges and bond orders, in the DFT code, 2 runs (25 atoms): 186 to 196 s each on 16 vCPUs (AMD EPYC).", "PBE0-D3(BJ) relaxations and vibrations, in the DFT code (16 atoms): 763 s on 8 vCPUs (AMD EPYC).", "single points in four functionals, with PBE0's charges and bond orders, in the DFT code (16 atoms): 189 s on 8 vCPUs (AMD EPYC).", "PBE0-D3(BJ) relaxations and vibrations, in the DFT code (9 atoms): 12 s on 4 vCPUs (AMD EPYC).", "single points in four functionals, with PBE0's charges and bond orders, in the DFT code (9 atoms): 27 s on 4 vCPUs (AMD EPYC).", "PBE0 single points without and with spin–orbit coupling, in the DFT code, 3 runs (16 to 25 atoms): 13 to 32 s each on 8 vCPUs (AMD EPYC, Intel Xeon).", "CCSD(T) in a triple-zeta basis, and MP2 in a quadruple-zeta one, in the DFT code, 2 runs (25 atoms): 47 to 48 s each on one H200.", "CCSD(T) in a triple-zeta basis, and MP2 in a quadruple-zeta one, in the DFT code (16 atoms): 592 s on 16 vCPUs (AMD EPYC).", "PBE0 single points without and with spin–orbit coupling, in the DFT code (9 atoms): 4 s on 4 vCPUs (AMD EPYC).", "CCSD(T) in a triple-zeta basis, and MP2 in a quadruple-zeta one, in the DFT code (9 atoms): 7 s on 8 vCPUs (AMD EPYC).", "search for the saddle point, with the learned potential OrbMol-v2 (25 atoms): 449 s on 4 vCPUs (AMD EPYC).", "PBE0-D3(BJ) saddle search and vibrations, in the DFT code (25 atoms): 277 s on 16 vCPUs (AMD EPYC)."]}